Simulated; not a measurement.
{"formula": "C18H21N", "space_group": "P-1", "property": "orbital make-up of the electronic states", "method": {"name": "r²SCAN+rVV10, with Löwdin's projections of the states", "program": "our DFT code", "known_error": "In our tests on 61 crystals, our DFT code and VASP agreed within 0.05 eV on a centre and 1 point on a share nine times in ten, but another choice of orbitals often changes a share by 10 to 60% of itself, and typically moves a centre by 0.1 eV, or by 0.3 for an early metal's d and 0.7 for a metal's p."}, "notes": ["Our DFT code projects the states on free atoms' orbitals, made orthogonal by Löwdin's method, and our own script averages over energy, so counts and shares are approximate.", "A shell's centre is the mean energy of the middle 80% of its filled states, over all its element's atoms, and its marks are the means around their 10% and 90% points. Its count includes its share of the bonds, so a formally empty shell has one too.", "What a shell has below the lowest energy that is counted, as in the 2s bands of N, O and F, is left out, so its count can be short.", "Energies are from the valence-band top, and states are counted down to −12 eV. A shell may have gaps between its marks, so its centre is a mean and needn't be a level. Weight in a distant band can pull a mark far out, and the centre too.", "The shares of the highest filled and the lowest empty state are means over any states that are degenerate with them. Those within 0.3 eV can differ, since a flatter band nearby can outweigh that state.", "The rest of the states lies in shells that aren't named, such as most elements' outer s, or in no orbital, as between the atoms.", "The remaining notes are on the crystal's structure and ground state.", "In a crystal of molecules, the gap in r²SCAN+rVV10 was typically 35 to 45% narrower than by G₀W₀ in our tests."], "structure": {"cell": {"a": 7.198, "b": 9.683, "c": 10.53, "alpha": 113.4, "beta": 99.17, "gamma": 94.8}, "sites": [["C", "2i", 0.0168, 0.1855, 0.3837], ["C", "2i", 0.1509, 0.6462, 0.789], ["C", "2i", 0.1696, 0.912, 0.9207], ["C", "2i", 0.188, 0.8587, 0.6783], ["C", "2i", 0.184, 0.6795, 0.9492], ["C", "2i", 0.232, 0.0315, 0.773], ["C", "2i", 0.2314, 0.0602, 0.9148], ["C", "2i", 0.2286, 0.8568, 0.0354], ["C", "2i", 0.2337, 0.798, 0.7939], ["C", "2i", 0.2481, 0.8416, 0.4335], ["C", "2i", 0.2391, 0.6928, 0.3013], ["C", "2i", 0.2723, 0.1498, 0.7343], ["C", "2i", 0.2747, 0.2082, 0.0188], ["C", "2i", 0.3128, 0.2987, 0.8395], ["C", "2i", 0.2995, 0.6299, 0.5003], ["C", "2i", 0.3061, 0.8035, 0.563], ["C", "2i", 0.3148, 0.3277, 0.9801], ["C", "2i", 0.3517, 0.5941, 0.3572], ["H", "2i", 0.0125, 0.8914, 0.8936], ["H", "2i", -0.0017, 0.6194, 0.7417], ["H", "2i", 0.0593, 0.6303, 0.973], ["H", "2i", 0.1111, 0.8827, 0.4312], ["H", "2i", 0.0908, 0.6364, 0.2553], ["H", "2i", 0.1511, 0.8957, 0.1211], ["H", "2i", 0.1544, 0.5723, 0.4849], ["H", "2i", 0.2164, 0.5504, 0.7283], ["H", "2i", 0.2728, 0.1298, 0.6255], ["H", "2i", 0.2765, 0.2308, 0.1286], ["H", "2i", 0.3039, 0.6287, 0.9781], ["H", "2i", 0.296, 0.7138, 0.2195], ["H", "2i", 0.3182, 0.4725, 0.2872], ["H", "2i", 0.344, 0.3926, 0.8107], ["H", "2i", 0.3528, 0.9323, 0.4371], ["H", "2i", 0.3471, 0.4442, 0.0602], ["H", "2i", 0.381, 0.8937, 0.0818], ["H", "2i", 0.3902, 0.8134, 0.8207], ["H", "2i", 0.3949, 0.5936, 0.5683], ["H", "2i", 0.4535, 0.8578, 0.6164], ["H", "2i", 0.5051, 0.6304, 0.3739], ["N", "2i", 0.1792, 0.2221, 0.4288]], "relaxed_in": "r²SCAN+rVV10", "starting_structure": "a measured one from the Crystallography Open Database"}, "values": {"filled_shells": {"C 2p": {"electrons_per_atom": 2.9, "centre_eV": -3.94, "lower_mark_eV": -8.3, "upper_mark_eV": -1.2}, "H 1s": {"electrons_per_atom": 0.7, "centre_eV": -4.42, "lower_mark_eV": -8.9, "upper_mark_eV": -1.7}, "N 2p": {"electrons_per_atom": 3.5, "centre_eV": -2.77, "lower_mark_eV": -3.9, "upper_mark_eV": -1.7}}, "shares_within_0.3_eV_of_the_valence_band_top_percent": {"C 2p": 92, "H 1s": 6, "the rest": 2}, "shares_within_0.3_eV_of_the_conduction_band_bottom_percent": {"C 2p": 86, "N 2p": 4, "H 1s": 3, "the rest": 8}, "shares_of_the_highest_filled_state_percent": {"C 2p": 92, "H 1s": 7, "the rest": 1}, "shares_of_the_lowest_empty_state_percent": {"C 2p": 85, "H 1s": 3, "N 2p": 3, "the rest": 8}}, "ground_state": {"method": "r²SCAN+rVV10", "program": "our DFT code", "energy_above_hull_meV_per_atom": 136, "magnetic_order": "none"}, "notes_on_the_results": {"notes": ["The remaining notes are on the crystal's structure and ground state.", "Its volume ends 8% smaller than in the measured structure from which it began. The calculation leaves out thermal and zero-point expansion."]}, "run_times": {"this_property": ["Our DFT code, r²SCAN+rVV10 single point with density of states (80 atoms, 36 k-points, 336-point k-mesh for the density of states): 2.6 min on 16 vCPUs (AMD EPYC)."]}}